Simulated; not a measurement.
{"formula": "Zn2InTaN4", "space_group": "Pmn2_1", "property": "lattice thermal conductivity", "of": {"temperature_K": 300}, "method": {"name": "the phonons' Boltzmann equation with three-phonon, four-phonon and isotope scattering, and wave-like tunnelling between branches, on forces from r²SCAN", "program": "The DFT code, phono3py 4.13 and FourPhonon 1.3, with our own scripts for the force constants", "known_error": "In our test of r²SCAN near 300 K on 44 crystals that are bonded in three dimensions, it lay typically 13% above single crystals' measured values and 50% above polycrystals', and one in ten was off by a factor of 2."}, "notes": ["The conductivity is a mean over directions, for the perfect lattice as it is at 0 K, whether or not that survives to this temperature.", "The force constants were fitted to the forces in 86 randomly displaced supercells, with Born charges found by perturbation theory with r²SCAN.", "The strongest bonds set the cubic forces' share, which says little of a loosely held atom.", "The carriers' medians are weighted by the heat that each mode carries, and that of the free path needn't be the product of the other two. These medians follow whichever modes still carry the heat, so more scattering can raise them.", "Branches are counted from the lowest at each wavevector.", "The phonons' mesh has 441 wavevectors, and a listed mode's share of the heat is that of all its equivalent wavevectors together. The modes nearest Γ also stand for the longer waves that the mesh misses, so their shares, and those of the lowest frequencies, depend on the mesh.", "The grains' walls are taken to scatter every phonon. The values by axis within one grain include tunnelling.", "The crystal is taken as perfectly ordered, and any mixing of its elements on one kind of site, as in a solid solution, would usually lower the conductivity, and greatly if their masses differ widely.", "Wavevectors q are in the reciprocal axes of the conventional cell.", "The values leave out spin–orbit coupling.", "The remaining notes are on the crystal's structure and ground state.", "The gap in r²SCAN is typically 20 to 30% too narrow, by our tests."], "values": {"conductivity_W_per_m_K": 32, "conductivity_by_axis_W_per_m_K": {"a": 36, "b": 28, "c": 33}, "isotopically_pure_conductivity_W_per_m_K": 35, "conductivity_in_100_nm_grains_W_per_m_K": 13, "conductivity_by_axis_within_one_100_nm_grain_W_per_m_K": {"a": 14, "b": 11, "c": 14}, "frequency_below_which_heat_is_carried_in_100_nm_grains_cm-1": {"50%": 94, "90%": 169}, "percent_of_heat_by_the_lowest_three_branches_in_100_nm_grains": 46, "lattice_thermal_diffusivity_mm2_per_s": 14, "isochoric_heat_capacity_MJ_per_m3_K": 2.39, "heat_carriers": {"median_free_path_nm": 180, "median_speed_km_per_s": 2.6, "median_lifetime_ps": 57, "percent_of_heat_capacity_that_carries_half_the_heat": 1.3}, "frequency_below_which_heat_is_carried_cm-1": {"50%": 60, "90%": 149}, "percent_of_heat_by_frequency_cm-1": {"0 to 20": 6, "20 to 40": 16, "40 to 60": 27, "60 to 80": 16, "80 to 100": 10, "100 to 120": 5, "120 to 140": 6, "140 to 160": 7, "160 to 180": 3, "over 180": 3}, "percent_of_heat_by_branch": {"1": 25, "2": 26, "3": 21, "4": 3, "5": 3, "6": 2, "7 to 48": 20}, "modes_that_carry_the_most_heat": [{"branch": 3, "at": "q = (1/7, 0, 0)", "equivalent_wavevectors": 2, "frequency_cm-1": 41, "speed_km_per_s": 5.7, "lifetime_ps": 200, "percent_of_heat": 3.0}, {"branch": 3, "at": "q = (1/7, 1/7, 1/9)", "equivalent_wavevectors": 8, "frequency_cm-1": 70, "speed_km_per_s": 5.1, "lifetime_ps": 57, "percent_of_heat": 2.4}, {"branch": 3, "at": "q = (0, 1/7, 0)", "equivalent_wavevectors": 2, "frequency_cm-1": 45, "speed_km_per_s": 5.2, "lifetime_ps": 140, "percent_of_heat": 2.3}, {"branch": 3, "at": "q = (1/7, 0, 1/9)", "equivalent_wavevectors": 4, "frequency_cm-1": 54, "speed_km_per_s": 5.4, "lifetime_ps": 92, "percent_of_heat": 2.2}, {"branch": 2, "at": "q = (1/7, 1/7, 1/9)", "equivalent_wavevectors": 8, "frequency_cm-1": 35, "speed_km_per_s": 2.8, "lifetime_ps": 180, "percent_of_heat": 2.2}, {"branch": 3, "at": "q = (1/7, 1/7, 0)", "equivalent_wavevectors": 4, "frequency_cm-1": 60, "speed_km_per_s": 5.3, "lifetime_ps": 79, "percent_of_heat": 2.0}, {"branch": 3, "at": "q = (0, 1/7, 1/9)", "equivalent_wavevectors": 4, "frequency_cm-1": 57, "speed_km_per_s": 5.1, "lifetime_ps": 83, "percent_of_heat": 1.9}, {"branch": 2, "at": "q = (0, 0, 1/9)", "equivalent_wavevectors": 2, "frequency_cm-1": 18, "speed_km_per_s": 2.7, "lifetime_ps": 560, "percent_of_heat": 1.8}], "heat_capacity_weighted_anharmonic_linewidth_percent_of_frequency": 0.56, "cubic_forces_at_classical_thermal_displacements_percent_of_harmonic": 16, "four_phonon_percent_of_heat_carrying_phonons_scattering": 7, "tunnelling_percent_of_conductivity": 0}, "structure": {"cell": {"a": 6.777, "b": 5.769, "c": 5.419}, "sites": [["Zn", "4b", 0.249, 0.1678, 0], ["In", "2a", 0, 0.3282, 0.4992], ["Ta", "2a", 0, 0.6768, 0.0015], ["N", "2a", 0, 0.3522, 0.8986], ["N", "2a", 0, 0.6815, 0.3596], ["N", "4b", 0.2342, 0.8355, 0.8777]], "relaxed_in": "r²SCAN", "starting_structure": "a calculated one from the Alexandria database"}, "ground_state": {"method": "r²SCAN", "program": "dft", "energy_above_hull_meV_per_atom": 0, "magnetic_order": "none"}, "notes_on_the_results": {"notes": ["The conductivity would be 7% higher without four-phonon scattering, and 1% lower in the relaxation-time approximation.", "Our own correction for the longest sound waves, which phono3py's mesh samples poorly, gives 14% of the conductivity.", "By the fitted force constants, the lowest optical mode at Γ is 86 cm⁻¹, moving the atoms mostly along a, with 50% of its kinetic energy on In and 41% on Ta; and the lowest mode of the waves that double the cell, at q = (0, 1/2, 0), is 65 cm⁻¹, moving the atoms mostly along c, with 39% of its kinetic energy on Ta, 35% on In and 17% on Zn. A mode can be low because its atoms are heavy, so these shares needn't show which atom is held most loosely.", "A separate calculation of its harmonic spectrum, by frozen waves, found no imaginary mode at its own wavevectors."]}, "run_times": {"this_property": ["Drawing of randomly displaced supercells: 2 s on 4 vCPUs (AMD EPYC).", "r²SCAN single point, 60 runs: from 6 s (80 atoms, 4 k-points) to 22 s (80 atoms, 2×2×2 k-mesh) on 16 vCPUs (AMD EPYC), summing to 12 min.", "r²SCAN single point, 30 runs: from 16 s (48 atoms, 6 k-points) to 31 s (48 atoms, 2×2×2 k-mesh) on 4 vCPUs (AMD EPYC), summing to 12 min.", "r²SCAN DFPT permittivity and Born charges with their ground state (16 atoms, 72 k-points, further k-points of its own for the field's response): 25 s on 16 vCPUs (AMD EPYC).", "phono3py and FourPhonon, phonon Boltzmann transport with three-phonon scattering and randomly sampled four-phonon processes, after a fit of force constants to given forces (16 atoms, 441 three-phonon q-points): 3.4 min on 16 vCPUs (AMD EPYC).", "Together these used 5.1 vCPU-hours."]}}